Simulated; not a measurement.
{"formula": "LiErS2", "space_group": "R-3m", "property": "electronic permittivity and Born charges", "method": {"name": "HSE06 perturbation theory, with the ions held, on the structure from r²SCAN", "program": "our DFT code", "known_error": "In our tests of HSE06 on 19 crystals without moments, the electronic permittivity was typically 2% from the measured one, and at worst 35% too low, but no tested crystal had 4f in the core."}, "notes": ["The indices and the reflectance, at normal incidence, hold well below the gap and above the vibrations, and the polarisability is by Clausius and Mossotti's relation. A single permittivity is a mean over directions, and the single index and the reflectance follow from the mean electronic permittivity. The principal indices are listed lowest first, and the birefringence is their spread.", "Tensors have x along a and y in the plane of a and b, and a Born tensor is that of the atom at its site's listed position, with a row for each direction of the field.", "The structure's stability wasn't tested in HSE06.", "The remaining notes are on the crystal's structure and ground state.", "Er is calculated as trivalent, with its 4f electrons held in the core, so their moment and levels are left out. Its PAW file is pslibrary's, regenerated with an added f projector that was set by agreement with VASP.", "The gap in r²SCAN is usually too narrow, but the 4f levels that are left out, above all Pr's and Tb's, can really lie inside a wide gap, and make the real one narrower still."], "caution": "The crystal's structure or ground state is in some doubt; see the notes after the results.", "values": {"electronic_permittivity": 5.18, "refractive_index": 2.28, "principal_refractive_indices": [2.154, 2.336, 2.336], "birefringence": 0.181, "reflectance_below_the_gap": 0.152, "electronic_polarisability_Å3_per_formula_unit": 11.1, "electronic_permittivity_tensor": [[5.46, 0, 0], [0, 5.46, 0], [0, 0, 4.64]], "born_charges_e": [{"site": "Li", "mean": 1.37, "tensor": [[1.23, 0, 0], [0, 1.23, 0], [0, 0, 1.66]]}, {"site": "Er", "mean": 3.51, "tensor": [[4.09, 0, 0], [0, 4.09, 0], [0, 0, 2.36]]}, {"site": "S", "mean": -2.44, "tensor": [[-2.66, 0, 0], [0, -2.66, 0], [0, 0, -2.01]]}]}, "structure": {"cell": {"a": 3.865, "c": 18.463}, "sites": [["Li", "3a", 0, 0, 0], ["Er", "3b", 0, 0, 0.5], ["S", "6c", 0, 0, 0.2493]], "relaxed_in": "r²SCAN", "starting_structure": "a calculated one from the Materials Project"}, "ground_state": {"method": "r²SCAN", "program": "our DFT code", "energy_above_hull_meV_per_atom": 0, "magnetic_order_without_4f_moments": "none"}, "notes_on_the_results": {"notes": ["The remaining notes are on the crystal's structure and ground state.", "Only estimates put some other structures of this formula higher, so one may still be lower. They rest partly on a stored DFT result in VASP's r²SCAN, shifted by a fit to the scale of our DFT code's r²SCAN, and partly on a structure that a learned potential relaxed, and DFT didn't."]}, "run_times": {"this_property": ["Our DFT code, HSE06 single point (4 atoms, 32 k-points): 8 s on 16 vCPUs (AMD EPYC).", "Our DFT code, HSE06 DFPT permittivity and Born charges with their ground state (4 atoms, 32 k-points, 256-point k-mesh for the field's response in a reduced basis, 864-point k-mesh for the sum of the electric susceptibility, 3×3×3 k-mesh for the exact exchange in that response): 2.9 min on 16 vCPUs (AMD EPYC).", "Together these used 49 vCPU-minutes."]}}